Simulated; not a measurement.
{"formula": "In7GaBi4", "space_group": "C2/m", "property": "electric field gradients and quadrupole couplings", "method": {"name": "r²SCAN+rVV10", "program": "dft", "known_error": "In our tests on 74 crystals, 83 quadrupole couplings of various elements lay typically 10% from the measured ones, and within 25% four times in five, though small ones can be far off."}, "notes": ["The gradients are for atoms at rest. Vzz is the tensor's principal value of largest size. A coupling is the size of eQVzz/h, for the isotope's tabulated quadrupole moment Q (Stone, IAEA, INDC(NDS)-0833, 2021, and for Bi arXiv:2503.19488). A site's number counts its element's sites in the structure's order. The gradients are calculated with harder PAW data than usual, which can change the gradients at elements other than Bi by about a tenth.", "Spin–orbit coupling is left out, which can move the gradients at and beside In and Bi. In our tests it moved some heavy elements' by next to nothing, and Bi's in Bi₂Se₃ by over half."], "caution": "Some of these results are doubtful; see the notes after them.", "values": {"sites": {"In1": {"Vzz_1e21_V_per_m2": -15.6, "asymmetry": 0.48, "isotope": "115In", "quadrupole_coupling_size_MHz": 291, "highest_NQR_line_MHz": 47.5}, "In2": {"Vzz_1e21_V_per_m2": -2.35, "asymmetry": 0.14, "isotope": "115In", "quadrupole_coupling_size_MHz": 43.8, "highest_NQR_line_MHz": 7.29}, "In3": {"Vzz_1e21_V_per_m2": -11.4, "asymmetry": 0.96, "isotope": "115In", "quadrupole_coupling_size_MHz": 212, "highest_NQR_line_MHz": 32.6}, "In4": {"Vzz_1e21_V_per_m2": 7.83, "asymmetry": 0.35, "isotope": "115In", "quadrupole_coupling_size_MHz": 146, "highest_NQR_line_MHz": 24.1}, "Ga": {"Vzz_1e21_V_per_m2": 17.0, "asymmetry": 0.09, "isotope": "69Ga", "quadrupole_coupling_size_MHz": 70.5, "highest_NQR_line_MHz": 35.3}, "Bi1": {"Vzz_1e21_V_per_m2": -17.4, "asymmetry": 0.59, "Vzz_axis": "at 67° to its shortest bond (to In)", "isotope": "209Bi", "quadrupole_coupling_size_MHz": 177, "highest_NQR_line_MHz": 28.7}, "Bi2": {"Vzz_1e21_V_per_m2": -18.9, "asymmetry": 0.19, "Vzz_axis": "at 59° to its shortest bond (to In)", "isotope": "209Bi", "quadrupole_coupling_size_MHz": 193, "highest_NQR_line_MHz": 32.0}}}, "structure": {"cell": {"a": 14.878, "b": 5.632, "c": 10.625, "beta": 126.15}, "sites": [["In", "2a", 0, 0, 0], ["In", "4i", 0.1477, 0, 0.8446], ["In", "4i", 0.2933, 0, 0.7165], ["In", "4i", 0.4533, 0, 0.5954], ["Ga", "2b", 0, 0.5, 0], ["Bi", "4i", 0.1086, 0, 0.3668], ["Bi", "4i", 0.2835, 0, 0.2027]], "relaxed_in": "r²SCAN+rVV10", "starting_structure": "a calculated one from the Alexandria database"}, "ground_state": {"method": "r²SCAN+rVV10", "program": "dft", "energy_above_hull_meV_per_atom": 103, "magnetic_order": "none"}, "notes_on_the_results": {"notes": ["At Bi2, a coarser mesh of k-points changes the gradient by 5%.", "By Löwdin's projections, Bi1's p orbital along the axis of Vzz holds 1.13 electrons, and the two across it 1.03 each on average; Bi2's p orbital along the axis of Vzz holds 1.13 electrons, and the two across it 1.02 each on average. These counts move charge from anions to cations, so they compare only between sites with like neighbours, and to about 0.03 electron. In our tests an imbalance of under 0.2 electron followed the gradient poorly.", "At In1, In2, In3, In4 and Ga, a coarser mesh of k-points may change the gradient by up to a quarter, or by 0.04 × 10²¹ V/m² where it is small.", "Where the asymmetry is near 1, Vzz's sign and axis say little.", "The remaining notes are on the crystal's structure and ground state.", "Started from a learned potential's guess instead, DFT relaxes the crystal into another form, with space group C2/m and 30.01 Å³ per atom, which is 28 meV per atom lower, and which the energy above the hull doesn't count."]}, "run_times": {"this_property": ["r²SCAN+rVV10 single point with electric field gradients, 2 runs (12 atoms, 800 eV cutoff): 52 s (240 k-points) and 2.6 min (576 k-points) on 16 vCPUs.", "r²SCAN+rVV10 single point (12 atoms, 288 k-points): 41 s on 16 vCPUs (Intel Xeon).", "Together these used 66 vCPU-minutes."]}}